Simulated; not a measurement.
{"material": "amorphous SiO₂/largely crystalline HfO₂ with an oxide layer of 50% La and 50% Sc", "family": "dipole layers between amorphous silica and largely crystalline hafnia", "design": {"dopant": "La", "codopant": "Sc", "share": 50}, "added_cations_1e14_per_cm2": {"La": 3.63, "Sc": 3.63}, "method": "Learned potentials made this structure. NEP89 quenched the two films, and PET-MAD relaxed them, and then, with every mass set to 25 u, melted the middle of the stack at 5000 K, held it at 3200 K for 4.5 ps, cooled it to 1400 K in 9 ps and then to 100 K, and relaxed it. r²SCAN at 500 eV (PAW, Γ point, dipole correction) then relaxed it for up to 12 steps, towards 0.12 eV/Å. Atoms tagged 0 stayed where the potentials put them, and those tagged 2 moved as one body. The undoped stacks' and crystalline oxides' values were calculated beforehand in the DFT code, with the same PAW files. A threshold shift is the vacuum step of a blank, which is the same stack with a layer of HfO₂, less this stack's.", "check_against_measurements": "This method missed its check: for six elements, differences between mean shifts were 0.32 V off, where 0.25 was allowed and predicting no change gives 0.44. That supports a large change's direction, and not its size. The other quantities are unchecked. Measured with Sc alone, in other stacks: −0.05 V for a whole film of its oxide, with fixed charge taken out (Adachi et al., ECS Transactions 11(4), 157, 2007).", "limits": "There is no silicon channel, gate metal or fixed charge, and the layer was put at the interface by hand. The potentials have no explicit long-range electrostatics. PET-MAD's energies favour large dipoles more than r²SCAN's do, so it probably exaggerates differences between layers. The slab's free faces can set its gap. The melt's height is fixed by an assumed volume for each oxide, which the added thickness mostly repeats.", "note": "This is one small glass. Its step scatters from glass to glass by 0.6 to 1.2 V, depending on the layer, so only the mean of many is a prediction. A state's shares are as the DFT code divides it among the atoms, and another division would give other shares.", "zero_of_the_shifts": "The blank only adds HfO₂ to HfO₂, which should shift nothing, yet its vacuum step lies 0.26 ± 0.05 V from that of the stack with no layer, for an unknown cause. So the zero of these shifts is unsure by about that much, and those from the blank were mostly more negative than the measured ones.", "threshold_shift_of_all_cells_V": {"mean": -0.437, "standard_error": 0.065, "cells": 128, "mean_from_the_stack_with_no_layer": -0.172}, "r2SCAN": {"vacuum_step_hafnia_less_silica_eV": -0.588, "slab_gap_eV": 4.278, "highest_filled_state_shares": {"Si": 0.0, "O": 0.95, "Hf": 0.04, "La": 0.01, "Sc": 0.0}, "lowest_empty_state_shares": {"Si": 0.05, "O": 0.47, "Hf": 0.19, "La": 0.17, "Sc": 0.11}, "threshold_shift_V": -1.19, "largest_force_left_eV_per_angstrom": 0.081, "dopants": {"La": {"effective_coordination_number": 5.51, "oxygen_bond_angstrom": 2.406, "share_of_its_oxygens_on_Si": 0.36, "share_of_its_oxygens_on_Hf": 0.59}, "Sc": {"effective_coordination_number": 4.95, "oxygen_bond_angstrom": 2.061, "share_of_its_oxygens_on_Si": 0.18, "share_of_its_oxygens_on_Hf": 0.71}}, "Si_O_Si_bridges": 44, "oxygens_on_one_Si": 8, "O_O_bonds": 0}, "structure_from_the_learned_potentials": {"cell_angstrom": [10.5, 10.5, 29.0], "elements": "Si O O Si O O O O O O O O O O Si O O O O Si O Si O Si O O O Si O O Si O Si Si O O O O O Si O O Si Si Si Si Si O O O O O O Si Si O O O Si Si Si Si O O O O O O Si Si O O O O O Hf O O Hf Hf O O O Hf Hf O Hf O Hf O O Hf O O O O O O O O O O Hf Hf O Hf O Hf Hf Hf O O Hf O O O O O O O O Hf O O O O O O Hf O O Hf O Hf Hf O Hf O Hf Hf Hf O O O La O La Sc O O O O O O Sc La La O O O Sc O Sc O", "tags": "01100000110010110111111101010010011001101110101111100110110000110000011012222112121222122211122222122121112111112111221112112121122211112221212211111111111111111111", "positions_angstrom": [[5.218, 5.362, 8.075], [8.786, 5.36, 12.725], [8.184, 3.737, 9.331], [4.324, 3.213, 6.186], [1.137, 1.319, 6.002], [6.629, 0.207, 6.204], [0.399, 10.289, 8.156], [4.559, 6.758, 7.516], [2.764, 4.202, 10.129], [2.267, 0.089, 12.361], [2.836, 3.386, 5.544], [2.194, 7.564, 6.732], [0.672, 8.531, 10.338], [7.838, 1.337, 8.321], [1.586, 3.211, 9.475], [9.048, 6.096, 10.15], [4.456, 1.588, 6.314], [8.996, 9.309, 9.802], [4.832, 4.276, 11.753], [7.786, 1.475, 12.551], [5.719, 5.566, 9.571], [4.671, 9.54, 9.489], [4.433, 10.039, 11.02], [5.328, 2.753, 11.479], [0.028, 6.51, 5.583], [7.547, 10.411, 12.761], [10.154, 7.907, 7.737], [8.507, 6.495, 11.637], [5.563, 3.87, 5.31], [4.366, 4.037, 7.608], [1.106, 1.092, 11.728], [4.326, 9.26, 6.363], [7.028, 4.199, 6.012], [9.374, 4.808, 9.18], [9.15, 7.986, 12.143], [3.38, 8.829, 8.728], [7.637, 2.713, 6.22], [4.079, 6.612, 11.072], [5.724, 8.29, 9.742], [1.472, 2.885, 6.28], [2.43, 5.324, 12.535], [6.844, 6.734, 11.599], [5.603, 6.879, 10.521], [0.607, 7.782, 6.413], [2.992, 5.9, 14.017], [0.201, 0.11, 6.534], [9.852, 9.131, 11.193], [4.034, 1.884, 11.81], [8.318, 1.742, 11.011], [0.896, 2.307, 12.703], [4.409, 0.189, 13.88], [1.792, 2.91, 7.872], [9.182, 0.542, 6.223], [3.468, 5.095, 11.307], [7.61, 2.265, 9.641], [9.522, 5.233, 7.633], [6.447, 2.495, 12.635], [1.464, 1.764, 10.256], [10.381, 8.952, 8.969], [7.81, 1.194, 6.72], [5.103, 0.162, 6.756], [3.623, 8.076, 7.302], [0.238, 4.092, 9.694], [6.019, 2.46, 10.04], [5.194, 0.178, 8.364], [0.514, 9.245, 5.699], [6.644, 5.122, 7.307], [0.252, 3.848, 5.807], [9.777, 5.136, 6.046], [3.888, 0.356, 12.358], [2.295, 4.829, 15.017], [8.309, 4.967, 5.324], [2.177, 4.829, 17.874], [5.44, 8.513, 21.866], [5.441, 5.794, 21.681], [1.943, 7.049, 23.263], [1.942, 5.795, 21.681], [5.364, 4.618, 18.07], [8.942, 6.04, 19.639], [5.438, 1.793, 23.254], [7.066, 1.993, 19.439], [3.688, 0.5, 23.619], [2.171, 2.108, 17.892], [7.189, 9.631, 22.152], [0.19, 4.386, 22.169], [1.937, 3.268, 21.872], [3.76, 8.625, 18.288], [7.186, 2.941, 23.689], [8.937, 1.794, 23.257], [8.94, 3.272, 21.876], [10.33, 5.294, 15.92], [3.69, 3.373, 18.311], [7.306, 4.48, 16.021], [7.189, 8.195, 23.685], [1.933, 0.545, 21.668], [8.944, 5.8, 21.687], [8.936, 0.546, 21.668], [1.942, 8.516, 21.865], [0.149, 9.904, 20.026], [0.188, 2.94, 23.69], [5.438, 0.543, 21.667], [3.717, 7.163, 19.856], [3.69, 4.383, 22.161], [1.867, 0.799, 19.467], [0.1, 2.256, 15.605], [5.457, 6.067, 19.576], [3.691, 8.197, 23.684], [1.984, 6.013, 19.581], [5.163, 0.364, 16.045], [8.876, 0.794, 19.486], [7.179, 9.956, 20.044], [3.825, 1.95, 19.75], [5.441, 7.047, 23.264], [3.739, 9.489, 16.303], [0.391, 8.081, 16.291], [5.462, 7.505, 18.041], [7.186, 0.499, 23.624], [3.693, 5.752, 23.636], [2.166, 7.377, 17.933], [7.162, 4.627, 19.968], [5.592, 10.067, 17.952], [3.691, 9.632, 22.148], [7.194, 7.172, 19.91], [0.206, 7.19, 19.619], [7.191, 5.752, 23.642], [7.042, 10.488, 15.51], [8.941, 8.518, 21.874], [4.576, 5.969, 14.043], [7.132, 3.586, 18.019], [5.44, 3.268, 21.87], [0.198, 5.753, 23.644], [1.936, 1.793, 23.256], [0.225, 4.721, 20.009], [5.466, 0.785, 19.585], [8.934, 1.217, 15.587], [3.636, 4.606, 20.016], [0.192, 9.634, 22.15], [0.185, 0.499, 23.625], [8.943, 7.05, 23.27], [0.107, 8.667, 18.246], [7.19, 4.386, 22.166], [8.764, 4.79, 18.065], [3.688, 2.941, 23.685], [0.195, 8.196, 23.683], [0.226, 3.391, 17.698], [8.605, 2.163, 13.796], [0.179, 3.964, 13.889], [8.587, 6.111, 16.347], [10.334, 0.028, 11.832], [8.772, 7.38, 17.929], [7.698, 7.189, 14.846], [0.075, 1.851, 19.48], [2.278, 7.292, 14.516], [3.697, 9.899, 19.902], [7.177, 8.606, 18.486], [1.662, 9.528, 15.124], [6.592, 5.104, 13.952], [9.674, 10.022, 14.86], [5.097, 2.076, 17.19], [8.967, 9.951, 17.998], [8.013, 9.094, 14.238], [8.526, 2.083, 17.417], [1.519, 6.311, 16.277], [1.739, 9.934, 17.982]]}, "structure_after_r2SCAN": {"cell_angstrom": [10.5, 10.5, 29.0], "elements": "Si O O Si O O O O O O O O O O Si O O O O Si O Si O Si O O O Si O O Si O Si Si O O O O O Si O O Si Si Si Si Si O O O O O O Si Si O O O Si Si Si Si O O O O O O Si Si O O O O O Hf O O Hf Hf O O O Hf Hf O Hf O Hf O O Hf O O O O O O O O O O Hf Hf O Hf O Hf Hf Hf O O Hf O O O O O O O O Hf O O O O O O Hf O O Hf O Hf Hf O Hf O Hf Hf Hf O O O La O La Sc O O O O O O Sc La La O O O Sc O Sc O", "tags": "01100000110010110111111101010010011001101110101111100110110000110000011012222112121222122211122222122121112111112111221112112121122211112221212211111111111111111111", "positions_angstrom": [[5.218, 5.362, 8.075], [8.619, 5.331, 12.652], [8.146, 3.766, 9.278], [4.324, 3.213, 6.186], [1.137, 1.319, 6.002], [6.629, 0.207, 6.204], [0.399, 10.289, 8.156], [4.559, 6.758, 7.516], [2.721, 4.237, 9.986], [2.206, 0.016, 12.117], [2.836, 3.386, 5.544], [2.194, 7.564, 6.732], [0.628, 8.524, 10.353], [7.838, 1.337, 8.321], [1.515, 3.241, 9.448], [8.968, 6.134, 10.116], [4.456, 1.588, 6.314], [8.972, 9.322, 9.754], [4.658, 4.313, 11.67], [7.555, 1.491, 12.47], [5.744, 5.557, 9.558], [4.69, 9.53, 9.45], [4.476, 9.999, 10.974], [5.172, 2.806, 11.31], [0.028, 6.51, 5.583], [7.241, 10.426, 12.517], [10.154, 7.907, 7.737], [8.405, 6.505, 11.604], [5.563, 3.87, 5.31], [4.366, 4.037, 7.608], [1.019, 1.073, 11.676], [4.326, 9.26, 6.363], [7.028, 4.199, 6.012], [9.327, 4.84, 9.176], [9.053, 7.986, 12.095], [3.38, 8.829, 8.728], [7.637, 2.713, 6.22], [4.009, 6.665, 10.887], [5.756, 8.292, 9.634], [1.472, 2.885, 6.28], [2.193, 5.471, 12.251], [6.751, 6.792, 11.561], [5.563, 6.908, 10.437], [0.607, 7.782, 6.413], [2.655, 6.018, 13.761], [0.201, 0.11, 6.534], [9.777, 9.122, 11.166], [3.874, 1.894, 11.483], [8.221, 1.818, 10.992], [0.923, 2.175, 12.788], [4.293, 0.407, 13.672], [1.792, 2.91, 7.872], [9.182, 0.542, 6.223], [3.342, 5.18, 11.163], [7.552, 2.309, 9.598], [9.522, 5.233, 7.633], [6.226, 2.514, 12.508], [1.3, 1.814, 10.23], [10.381, 8.952, 8.969], [7.81, 1.194, 6.72], [5.103, 0.162, 6.756], [3.623, 8.076, 7.302], [0.188, 4.14, 9.697], [5.95, 2.555, 9.908], [5.194, 0.178, 8.364], [0.514, 9.245, 5.699], [6.644, 5.122, 7.307], [0.252, 3.848, 5.807], [9.777, 5.136, 6.046], [3.789, 0.408, 12.151], [1.96, 4.915, 14.725], [8.309, 4.967, 5.324], [1.763, 5.022, 17.551], [4.987, 8.691, 21.51], [4.988, 5.972, 21.325], [1.491, 7.227, 22.907], [1.49, 5.973, 21.325], [4.928, 4.788, 17.733], [8.485, 6.302, 19.325], [4.985, 1.971, 22.899], [6.582, 2.191, 19.151], [3.236, 0.678, 23.263], [1.731, 2.291, 17.621], [6.736, 9.809, 21.796], [-0.262, 4.564, 21.813], [1.485, 3.446, 21.517], [3.32, 8.804, 17.93], [6.734, 3.118, 23.333], [8.484, 1.971, 22.901], [8.487, 3.45, 21.52], [9.982, 5.288, 15.652], [3.261, 3.54, 17.973], [6.976, 4.637, 15.778], [6.736, 8.373, 23.329], [1.481, 0.723, 21.312], [8.491, 5.978, 21.332], [8.484, 0.724, 21.312], [1.489, 8.693, 21.509], [-0.316, 10.044, 19.643], [-0.265, 3.118, 23.334], [4.986, 0.72, 21.311], [3.275, 7.364, 19.512], [3.237, 4.561, 21.806], [1.414, 0.942, 19.11], [-0.242, 2.165, 15.553], [4.988, 6.241, 19.228], [3.239, 8.375, 23.328], [1.548, 6.21, 19.249], [4.783, 0.507, 15.734], [8.424, 1.006, 19.136], [6.791, 10.133, 19.657], [3.413, 2.151, 19.426], [4.988, 7.225, 22.908], [3.317, 9.661, 15.957], [-0.137, 8.023, 15.958], [4.997, 7.658, 17.666], [6.734, 0.677, 23.268], [3.24, 5.93, 23.28], [1.7, 7.593, 17.6], [6.719, 4.833, 19.634], [5.123, 10.219, 17.656], [3.238, 9.81, 21.792], [6.707, 7.374, 19.563], [-0.229, 7.374, 19.283], [6.738, 5.93, 23.286], [6.687, 10.514, 15.333], [8.488, 8.696, 21.518], [4.236, 6.115, 13.826], [6.728, 3.827, 17.743], [4.988, 3.445, 21.514], [-0.255, 5.931, 23.289], [1.484, 1.971, 22.9], [-0.209, 4.917, 19.672], [5.019, 0.979, 19.26], [8.608, 1.12, 15.631], [3.203, 4.8, 19.669], [-0.261, 9.812, 21.794], [-0.268, 0.676, 23.269], [8.49, 7.228, 22.914], [-0.318, 8.814, 17.878], [6.737, 4.564, 21.811], [8.349, 5.063, 17.774], [3.235, 3.119, 23.329], [-0.258, 8.374, 23.328], [-0.22, 3.585, 17.521], [8.335, 2.092, 13.757], [-0.172, 3.807, 13.803], [8.329, 6.314, 16.042], [10.238, 0.013, 11.832], [8.317, 7.661, 17.619], [7.34, 7.26, 14.566], [-0.353, 2.01, 19.251], [1.907, 7.395, 14.244], [3.197, 10.086, 19.531], [6.673, 8.778, 18.117], [1.193, 9.613, 14.852], [6.251, 5.203, 13.763], [9.309, 10.022, 14.64], [4.64, 2.234, 16.822], [8.652, 10.29, 17.488], [7.636, 9.166, 14.024], [8.12, 2.316, 17.267], [1.136, 6.386, 15.972], [1.235, 10.132, 17.533]]}, "run_times": ["melt and quench of 2 cells with the learned potential PET-MAD, 64 runs (164 atoms): 2,180 to 5,998 s each on 4 vCPUs (AMD EPYC, Intel Xeon).", "r²SCAN relaxation, 128 runs (164 atoms): 141 to 934 s each on 16 vCPUs (AMD EPYC, Intel Xeon).", "HSE06 single point, 4 runs (164 atoms): 595 to 769 s each on 16 vCPUs (AMD EPYC, Intel Xeon)."]}